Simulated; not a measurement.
{"formula": "Ag2CdGeTe3Se", "space_group": "Cm", "property": "point defect", "of": {"defect": "Se vacancy"}, "method": {"name": "DD-RSH-CAM supercell at one k-point, with the atoms held where r²SCAN+rVV10 left them after a search in PBEsol, and corrected for its size", "program": "VASP 6.6.1, with our DFT code for the band gap and the permittivities, and pydefect 0.10.1 for the correction", "known_error": "Seven anion vacancies' levels were 0.2 eV from measured ones on average."}, "notes": ["Those differ slightly, which adds to the error of any difference between the runs, and can by itself fail a check.", "Charges from +2 to 0 were calculated, in a supercell of 48 atoms whose images lie 11.6 Å apart. There, at one mean-value k-point, away from Γ, VASP relaxed seven defect structures with PBEsol, and then, with r²SCAN+rVV10, the best at each charge that the defect held. A relaxation stops, often at its first step in the second functional, once it is predicted to gain under 4 meV more in the first or 8 meV in the second, and that gain is counted. One that runs out of steps may have up to 50 meV left. The size correction (after Kumagai and Oba) uses a static permittivity of 11.3 to 12.0 by axis, from our DFT code's perturbation theory with r²SCAN. That functional gives this crystal a direct gap of only 0.30 eV, so the permittivity is a rough one, from a coarse k-mesh that avoids the points of high symmetry.", "The remaining notes are on the crystal's structure and ground state.", "The ground state's two gaps alone don't show whether spin–orbit coupling has inverted the bands.", "r²SCAN+rVV10 puts Cu's and Ag's filled d levels too high, so such a compound's gap is typically 0.6 to 1.1 eV too narrow, and can close.", "With spin–orbit coupling a gap in r²SCAN+rVV10 is usually too narrow, unless the bands are inverted, so it needn't be nearer the real one than the gap without."], "caution": "Some of these results are doubtful; see the notes after them.", "structure": {"cell": {"a": 8.714, "b": 8.848, "c": 7.561, "beta": 124.39}, "sites": [["Ag", "4b", 0, 0.2339, 0], ["Cd", "2a", 0.5094, 0, 0.4776], ["Ge", "2a", 0.0196, 0, 0.4802], ["Te", "2a", 0.6554, 0, 0.2217], ["Te", "4b", 0.1229, 0.234, 0.7317], ["Se", "2a", 0.1312, 0, 0.2537]], "relaxed_in": "r²SCAN+rVV10", "starting_structure": "a calculated one from the Open Quantum Materials Database"}, "values": {"host_band_gap_eV": 0.78, "stable_charges": [0], "further_charges_may_be_stable": true, "transition_levels": []}, "ground_state": {"method": "r²SCAN+rVV10", "program": "our DFT code", "energy_above_hull_meV_per_atom": 27, "magnetic_order": "none"}, "notes_on_the_results": {"notes": ["VASP then ran DD-RSH-CAM on one of the defect's structures and on the perfect cell, with the atoms held. Those are the states that were stable in r²SCAN or might become so, and the hybrid hasn't tested any other charge. The valence-band top is the perfect cell's highest level, moved by r²SCAN's step from its k-point to the true top, and the gap of 0.8 eV is DD-RSH-CAM's by our DFT code. These values leave out spin–orbit coupling, which narrows the ground state's gap by 0.11 eV. DD-RSH-CAM's share of exact exchange falls from 100% at short range to 9% at long range, which is the inverse of the crystal's electronic permittivity, and is half way between at 0.4 Å.", "The defect is neutral at every Fermi level, with no level found in the gap. No positive state was found to be stable in the gap. No negative state was found to be stable in the gap.", "Counting from the valence-band top, the study from r²SCAN+rVV10's energies, in HSE06's gap of 0.6 eV, has no level in the gap.", "At a charge of 0, its nearest Ge (at first 2.40 Å away) moves about 0.45 Å inwards, its 2 nearest Ag (at first 2.61 Å away) move about 0.65 Å outwards, and its nearest Cd (at first 2.72 Å away) moves about 0.85 Å outwards.", "No run was made at a negative charge, since the search stops where PBEsol shows no level of the defect's own for more electrons, so such a state isn't ruled out."]}, "run_times": {"this_property": ["Our DFT code, r²SCAN DFPT permittivity and Born charges with their ground state, 2 runs (8 atoms): 3.3 min (32 k-points) and 8.8 min (180 k-points, 10×10×10 k-mesh for the field's response in a reduced basis) on 16 vCPUs (AMD EPYC).", "Our DFT code, r²SCAN DFPT permittivity and Born charges with their ground state (8 atoms, 720 k-points, further k-points of its own for the field's response): 4.4 min on 16 vCPUs (AMD EPYC).", "Our DFT code, RPA@r²SCAN dielectric matrix at one q-point with its ground state (8 atoms, 2 k-points, 1,003 empty bands, 150 eV screening cutoff): 24 s on 16 vCPUs (AMD EPYC).", "Our DFT code, DD-RSH-CAM single point, 2 runs (8 atoms, 75 k-points): 3.0 to 3.5 min each on 16 vCPUs (AMD EPYC).", "Our DFT code, DD-RSH-CAM's screened stand-in single point with band energies, 2 runs (8 atoms, 75 k-points): 4.3 min (bands at 3 k-points) and 4.7 min (bands at 5 k-points) on 16 vCPUs (AMD EPYC).", "Our DFT code, r²SCAN single point, 2 runs (8 atoms): 9 s (36 k-points) and 26 s (180 k-points) on 4 vCPUs (AMD EPYC).", "Our DFT code, r²SCAN single point with band energies (8 atoms, 100 k-points, bands at 147 k-points): 17 s on 16 vCPUs (AMD EPYC).", "Our DFT code, r²SCAN single point with band energies, 3 runs (8 atoms): from 18 s (75 k-points, bands at 4 k-points) to 22 s (100 k-points, bands at 30 k-points) on 4 vCPUs (AMD EPYC), summing to 59 s.", "Our DFT code, HSE06 single point with band energies, 2 runs (8 atoms, 75 k-points): 2.5 min (bands at 3 k-points) and 5.2 min (bands at 5 k-points) on 16 vCPUs (AMD EPYC).", "Our DFT code, HSE06 single point (8 atoms, 75 k-points): 2.1 min on 16 vCPUs (AMD EPYC).", "Our DFT code, r²SCAN DFPT Γ-point phonons with their ground state (8 atoms, 32 k-points): 12 min on 16 vCPUs (AMD EPYC).", "pydefect, finite-size charge corrections, 5 runs: 3 to 4 s each on 4 vCPUs (Intel Xeon), summing to 17 s.", "Its runs, timed or not, include those on the perfect crystal, and the semilocal search for the defect's structures."]}}